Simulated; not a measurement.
{"series": "Core levels of the products of the adsorption of Hf(OiPr)4 on amorphous SiO₂", "what_changes": "how the surface is ended", "about": "These values are gathered from the members' own records, and the series may have further members that aren't given here. A pair of members is compared in the methods that have both. The methods disagree on it if two put it in opposite orders, each by more than any stated margin, and it's otherwise too close to tell if one is within that margin. Signs are counted likewise. A percentage is null where the mean size is within the margin. Agreement between methods doesn't show that they're right.", "quantities": [{"quantity": "Hf 4f7/2 binding energy from the clean face's vacuum level, in eV", "methods_and_checks": ["Plane-wave PAW DFT in VASP 6.6.1, as the difference of total energies with and without a core hole, corrected on a surface for the hole's periodic images. Each functional takes the same structure, which r²SCAN+rVV10 in our DFT code relaxed, mostly from a learned potential's proposal. Each element's binding energies are tied to one measured line, so the functionals' agreement on their size shows little, and it's their changes between members that test them. The runs have a frozen core, and on our test molecules r²SCAN's 2p shifts of Al, Si, P and S were on average 6 to 7% larger than all-electron PySCF's, by up to 0.6 eV, and some metals' were off by as large a share or more. A small shift whose initial- and final-state parts nearly cancel can be off by a larger one. A member with unlike atoms of an element gives the sort that its note names. Unless the quantity names an element, that atom can be of another element from one member to the next, as the one that binds comes first. Outside metals each face has its own zero, its vacuum level, so a change of binding energy between faces includes that of their potentials, and spectra wouldn't show it as it stands. Members can differ in their site and coverage, and their own records have the known errors."], "members": [{"member": "amorphous SiO₂ with 4.1 Si–CH₃ per nm²", "note": "4f7/2 of Hf in C12H28HfO4, bonded to 4 O, and to O of the surface; its sort is unchecked against measurements", "r²SCAN": 21.23, "HSE06": 21.26, "PBEsol": 20.89}, {"member": "amorphous SiO₂ with 4.1 OH per nm²", "note": "4f7/2 of Hf in C12H28HfO4, bonded to 4 O, and to O of the surface; its sort is unchecked against measurements", "r²SCAN": 21.29, "HSE06": 21.31, "PBEsol": 20.94}], "agreement": {"margin": 0.1, "all methods": {"on_each_member's_sign": {"agree": 2, "disagree": 0}, "on_each_pair's_order": {"agree": 0, "disagree": 0, "too_close_to_tell": 1}}, "HSE06 against r²SCAN": {"on_each_member's_sign": {"agree": 2, "disagree": 0}, "on_each_pair's_order": {"agree": 0, "disagree": 0, "too_close_to_tell": 1}, "mean_difference": 0.025, "mean_absolute_difference_as_percent_of_the_mean_size": 0.1, "mean_absolute_difference_in_changes_between_members_as_percent_of_their_mean_size": null}, "PBEsol against r²SCAN": {"on_each_member's_sign": {"agree": 2, "disagree": 0}, "on_each_pair's_order": {"agree": 0, "disagree": 0, "too_close_to_tell": 1}, "mean_difference": -0.345, "mean_absolute_difference_as_percent_of_the_mean_size": 1.6, "mean_absolute_difference_in_changes_between_members_as_percent_of_their_mean_size": null}}}, {"quantity": "shift from free Hf(OiPr)4's Hf bonded to 4 O, in eV", "methods_and_checks": ["Plane-wave PAW DFT in VASP 6.6.1, as the difference of total energies with and without a core hole, corrected on a surface for the hole's periodic images. Each functional takes the same structure, which r²SCAN+rVV10 in our DFT code relaxed, mostly from a learned potential's proposal. Each element's binding energies are tied to one measured line, so the functionals' agreement on their size shows little, and it's their changes between members that test them. The runs have a frozen core, and on our test molecules r²SCAN's 2p shifts of Al, Si, P and S were on average 6 to 7% larger than all-electron PySCF's, by up to 0.6 eV, and some metals' were off by as large a share or more. A small shift whose initial- and final-state parts nearly cancel can be off by a larger one. A member with unlike atoms of an element gives the sort that its note names. Unless the quantity names an element, that atom can be of another element from one member to the next, as the one that binds comes first. Outside metals each face has its own zero, its vacuum level, so a change of binding energy between faces includes that of their potentials, and spectra wouldn't show it as it stands. Members can differ in their site and coverage, and their own records have the known errors."], "members": [{"member": "amorphous SiO₂ with 4.1 Si–CH₃ per nm²", "note": "4f7/2 of Hf in C12H28HfO4, bonded to 4 O, and to O of the surface; counted from free Hf(OiPr)4's Hf bonded to 4 O; its sort is unchecked against measurements", "r²SCAN": 0.02, "HSE06": 0.03, "PBEsol": 0.0}, {"member": "amorphous SiO₂ with 4.1 OH per nm²", "note": "4f7/2 of Hf in C12H28HfO4, bonded to 4 O, and to O of the surface; counted from free Hf(OiPr)4's Hf bonded to 4 O; its sort is unchecked against measurements", "r²SCAN": 0.08, "HSE06": 0.08, "PBEsol": 0.04}], "agreement": {"margin": 0.1, "all methods": {"on_each_member's_sign": {"agree": 0, "disagree": 0, "too_close_to_tell": 2}, "on_each_pair's_order": {"agree": 0, "disagree": 0, "too_close_to_tell": 1}}, "HSE06 against r²SCAN": {"on_each_member's_sign": {"agree": 0, "disagree": 0, "too_close_to_tell": 2}, "on_each_pair's_order": {"agree": 0, "disagree": 0, "too_close_to_tell": 1}, "mean_difference": 0.005, "mean_absolute_difference_as_percent_of_the_mean_size": null, "mean_absolute_difference_in_changes_between_members_as_percent_of_their_mean_size": null}, "PBEsol against r²SCAN": {"on_each_member's_sign": {"agree": 0, "disagree": 0, "too_close_to_tell": 2}, "on_each_pair's_order": {"agree": 0, "disagree": 0, "too_close_to_tell": 1}, "mean_difference": -0.03, "mean_absolute_difference_as_percent_of_the_mean_size": null, "mean_absolute_difference_in_changes_between_members_as_percent_of_their_mean_size": null}}}, {"quantity": "O 1s binding energy from the clean face's vacuum level, in eV", "methods_and_checks": ["Plane-wave PAW DFT in VASP 6.6.1, as the difference of total energies with and without a core hole, corrected on a surface for the hole's periodic images. Each functional takes the same structure, which r²SCAN+rVV10 in our DFT code relaxed, mostly from a learned potential's proposal. Each element's binding energies are tied to one measured line, so the functionals' agreement on their size shows little, and it's their changes between members that test them. The runs have a frozen core, and on our test molecules r²SCAN's 2p shifts of Al, Si, P and S were on average 6 to 7% larger than all-electron PySCF's, by up to 0.6 eV, and some metals' were off by as large a share or more. A small shift whose initial- and final-state parts nearly cancel can be off by a larger one. A member with unlike atoms of an element gives the sort that its note names. Unless the quantity names an element, that atom can be of another element from one member to the next, as the one that binds comes first. Outside metals each face has its own zero, its vacuum level, so a change of binding energy between faces includes that of their potentials, and spectra wouldn't show it as it stands. Members can differ in their site and coverage, and their own records have the known errors."], "members": [{"member": "amorphous SiO₂ with 4.1 Si–CH₃ per nm²", "note": "1s of O in C12H28HfO4, bonded to C and Hf, and to Si of the surface; its sort is unchecked against measurements", "r²SCAN": 537.61, "HSE06": 537.6, "PBEsol": 537.63}, {"member": "amorphous SiO₂ with 4.1 OH per nm²", "note": "1s of O in C12H28HfO4, bonded to C and Hf, and to Si of the surface; its sort is unchecked against measurements", "r²SCAN": 538.06, "HSE06": 538.07, "PBEsol": 538.11}], "agreement": {"margin": 0.1, "all methods": {"on_each_member's_sign": {"agree": 2, "disagree": 0}, "on_each_pair's_order": {"agree": 1, "disagree": 0}}, "HSE06 against r²SCAN": {"on_each_member's_sign": {"agree": 2, "disagree": 0}, "on_each_pair's_order": {"agree": 1, "disagree": 0}, "mean_difference": 0.0, "mean_absolute_difference_as_percent_of_the_mean_size": 0.0, "mean_absolute_difference_in_changes_between_members_as_percent_of_their_mean_size": 4.4}, "PBEsol against r²SCAN": {"on_each_member's_sign": {"agree": 2, "disagree": 0}, "on_each_pair's_order": {"agree": 1, "disagree": 0}, "mean_difference": 0.035, "mean_absolute_difference_as_percent_of_the_mean_size": 0.0, "mean_absolute_difference_in_changes_between_members_as_percent_of_their_mean_size": 6.7}}}, {"quantity": "shift from free Hf(OiPr)4's O bonded to C and Hf, in eV", "methods_and_checks": ["Plane-wave PAW DFT in VASP 6.6.1, as the difference of total energies with and without a core hole, corrected on a surface for the hole's periodic images. Each functional takes the same structure, which r²SCAN+rVV10 in our DFT code relaxed, mostly from a learned potential's proposal. Each element's binding energies are tied to one measured line, so the functionals' agreement on their size shows little, and it's their changes between members that test them. The runs have a frozen core, and on our test molecules r²SCAN's 2p shifts of Al, Si, P and S were on average 6 to 7% larger than all-electron PySCF's, by up to 0.6 eV, and some metals' were off by as large a share or more. A small shift whose initial- and final-state parts nearly cancel can be off by a larger one. A member with unlike atoms of an element gives the sort that its note names. Unless the quantity names an element, that atom can be of another element from one member to the next, as the one that binds comes first. Outside metals each face has its own zero, its vacuum level, so a change of binding energy between faces includes that of their potentials, and spectra wouldn't show it as it stands. Members can differ in their site and coverage, and their own records have the known errors."], "members": [{"member": "amorphous SiO₂ with 4.1 Si–CH₃ per nm²", "note": "1s of O in C12H28HfO4, bonded to C and Hf, and to Si of the surface; counted from free Hf(OiPr)4's O bonded to C and Hf; its sort is unchecked against measurements", "r²SCAN": 1.2, "HSE06": 1.22, "PBEsol": 1.11}, {"member": "amorphous SiO₂ with 4.1 OH per nm²", "note": "1s of O in C12H28HfO4, bonded to C and Hf, and to Si of the surface; counted from free Hf(OiPr)4's O bonded to C and Hf; its sort is unchecked against measurements", "r²SCAN": 1.66, "HSE06": 1.69, "PBEsol": 1.58}], "agreement": {"margin": 0.1, "all methods": {"on_each_member's_sign": {"agree": 2, "disagree": 0}, "on_each_pair's_order": {"agree": 1, "disagree": 0}}, "HSE06 against r²SCAN": {"on_each_member's_sign": {"agree": 2, "disagree": 0}, "on_each_pair's_order": {"agree": 1, "disagree": 0}, "mean_difference": 0.025, "mean_absolute_difference_as_percent_of_the_mean_size": 1.7, "mean_absolute_difference_in_changes_between_members_as_percent_of_their_mean_size": 2.2}, "PBEsol against r²SCAN": {"on_each_member's_sign": {"agree": 2, "disagree": 0}, "on_each_pair's_order": {"agree": 1, "disagree": 0}, "mean_difference": -0.085, "mean_absolute_difference_as_percent_of_the_mean_size": 5.9, "mean_absolute_difference_in_changes_between_members_as_percent_of_their_mean_size": 2.2}}}, {"quantity": "C 1s binding energy from the clean face's vacuum level, in eV", "methods_and_checks": ["Plane-wave PAW DFT in VASP 6.6.1, as the difference of total energies with and without a core hole, corrected on a surface for the hole's periodic images. Each functional takes the same structure, which r²SCAN+rVV10 in our DFT code relaxed, mostly from a learned potential's proposal. Each element's binding energies are tied to one measured line, so the functionals' agreement on their size shows little, and it's their changes between members that test them. The runs have a frozen core, and on our test molecules r²SCAN's 2p shifts of Al, Si, P and S were on average 6 to 7% larger than all-electron PySCF's, by up to 0.6 eV, and some metals' were off by as large a share or more. A small shift whose initial- and final-state parts nearly cancel can be off by a larger one. A member with unlike atoms of an element gives the sort that its note names. Unless the quantity names an element, that atom can be of another element from one member to the next, as the one that binds comes first. Outside metals each face has its own zero, its vacuum level, so a change of binding energy between faces includes that of their potentials, and spectra wouldn't show it as it stands. Members can differ in their site and coverage, and their own records have the known errors."], "members": [{"member": "amorphous SiO₂ with 4.1 Si–CH₃ per nm²", "note": "1s of C in C12H28HfO4, bonded to H, O and 2 C; its sort is unchecked against measurements", "r²SCAN": 291.38, "HSE06": 291.44, "PBEsol": 291.4}, {"member": "amorphous SiO₂ with 4.1 OH per nm²", "note": "1s of C in C12H28HfO4, bonded to H, O and 2 C; the mean of 3 at 291.69 and 1 at 292.14 in r²SCAN; its sort is unchecked against measurements", "r²SCAN": 291.81, "HSE06": 291.87, "PBEsol": 291.81}], "agreement": {"margin": 0.1, "all methods": {"on_each_member's_sign": {"agree": 2, "disagree": 0}, "on_each_pair's_order": {"agree": 1, "disagree": 0}}, "HSE06 against r²SCAN": {"on_each_member's_sign": {"agree": 2, "disagree": 0}, "on_each_pair's_order": {"agree": 1, "disagree": 0}, "mean_difference": 0.06, "mean_absolute_difference_as_percent_of_the_mean_size": 0.0, "mean_absolute_difference_in_changes_between_members_as_percent_of_their_mean_size": 0.0}, "PBEsol against r²SCAN": {"on_each_member's_sign": {"agree": 2, "disagree": 0}, "on_each_pair's_order": {"agree": 1, "disagree": 0}, "mean_difference": 0.01, "mean_absolute_difference_as_percent_of_the_mean_size": 0.0, "mean_absolute_difference_in_changes_between_members_as_percent_of_their_mean_size": 4.7}}}, {"quantity": "shift from free Hf(OiPr)4's C bonded to H, O and 2 C, in eV", "methods_and_checks": ["Plane-wave PAW DFT in VASP 6.6.1, as the difference of total energies with and without a core hole, corrected on a surface for the hole's periodic images. Each functional takes the same structure, which r²SCAN+rVV10 in our DFT code relaxed, mostly from a learned potential's proposal. Each element's binding energies are tied to one measured line, so the functionals' agreement on their size shows little, and it's their changes between members that test them. The runs have a frozen core, and on our test molecules r²SCAN's 2p shifts of Al, Si, P and S were on average 6 to 7% larger than all-electron PySCF's, by up to 0.6 eV, and some metals' were off by as large a share or more. A small shift whose initial- and final-state parts nearly cancel can be off by a larger one. A member with unlike atoms of an element gives the sort that its note names. Unless the quantity names an element, that atom can be of another element from one member to the next, as the one that binds comes first. Outside metals each face has its own zero, its vacuum level, so a change of binding energy between faces includes that of their potentials, and spectra wouldn't show it as it stands. Members can differ in their site and coverage, and their own records have the known errors."], "members": [{"member": "amorphous SiO₂ with 4.1 Si–CH₃ per nm²", "note": "1s of C in C12H28HfO4, bonded to H, O and 2 C; counted from free Hf(OiPr)4's C bonded to H, O and 2 C; its sort is unchecked against measurements", "r²SCAN": -0.4, "HSE06": -0.4, "PBEsol": -0.42}, {"member": "amorphous SiO₂ with 4.1 OH per nm²", "note": "1s of C in C12H28HfO4, bonded to H, O and 2 C; the mean of 3 at -0.09 and 1 at 0.37 in r²SCAN; counted from free Hf(OiPr)4's C bonded to H, O and 2 C; its sort is unchecked against measurements", "r²SCAN": 0.03, "HSE06": 0.04, "PBEsol": -0.01}], "agreement": {"margin": 0.1, "all methods": {"on_each_member's_sign": {"agree": 1, "disagree": 0, "too_close_to_tell": 1}, "on_each_pair's_order": {"agree": 1, "disagree": 0}}, "HSE06 against r²SCAN": {"on_each_member's_sign": {"agree": 1, "disagree": 0, "too_close_to_tell": 1}, "on_each_pair's_order": {"agree": 1, "disagree": 0}, "mean_difference": 0.005, "mean_absolute_difference_as_percent_of_the_mean_size": 2.3, "mean_absolute_difference_in_changes_between_members_as_percent_of_their_mean_size": 2.3}, "PBEsol against r²SCAN": {"on_each_member's_sign": {"agree": 1, "disagree": 0, "too_close_to_tell": 1}, "on_each_pair's_order": {"agree": 1, "disagree": 0}, "mean_difference": -0.03, "mean_absolute_difference_as_percent_of_the_mean_size": 14.0, "mean_absolute_difference_in_changes_between_members_as_percent_of_their_mean_size": 4.7}}}, {"quantity": "shift from free Hf(OiPr)4's C bonded to 3 H and C, in eV", "methods_and_checks": ["Plane-wave PAW DFT in VASP 6.6.1, as the difference of total energies with and without a core hole, corrected on a surface for the hole's periodic images. Each functional takes the same structure, which r²SCAN+rVV10 in our DFT code relaxed, mostly from a learned potential's proposal. Each element's binding energies are tied to one measured line, so the functionals' agreement on their size shows little, and it's their changes between members that test them. The runs have a frozen core, and on our test molecules r²SCAN's 2p shifts of Al, Si, P and S were on average 6 to 7% larger than all-electron PySCF's, by up to 0.6 eV, and some metals' were off by as large a share or more. A small shift whose initial- and final-state parts nearly cancel can be off by a larger one. A member with unlike atoms of an element gives the sort that its note names. Unless the quantity names an element, that atom can be of another element from one member to the next, as the one that binds comes first. Outside metals each face has its own zero, its vacuum level, so a change of binding energy between faces includes that of their potentials, and spectra wouldn't show it as it stands. Members can differ in their site and coverage, and their own records have the known errors."], "members": [{"member": "amorphous SiO₂ with 4.1 Si–CH₃ per nm²", "note": "1s of C in C12H28HfO4, bonded to 3 H and C; counted from free Hf(OiPr)4's C bonded to 3 H and C; its sort is unchecked against measurements", "r²SCAN": -0.25, "HSE06": -0.25, "PBEsol": -0.27}, {"member": "amorphous SiO₂ with 4.1 OH per nm²", "note": "1s of C in C12H28HfO4, bonded to 3 H and C; counted from free Hf(OiPr)4's C bonded to 3 H and C; its sort is unchecked against measurements", "r²SCAN": -0.12, "HSE06": -0.12, "PBEsol": -0.14}], "agreement": {"margin": 0.1, "all methods": {"on_each_member's_sign": {"agree": 2, "disagree": 0}, "on_each_pair's_order": {"agree": 1, "disagree": 0}}, "HSE06 against r²SCAN": {"on_each_member's_sign": {"agree": 2, "disagree": 0}, "on_each_pair's_order": {"agree": 1, "disagree": 0}, "mean_difference": 0.0, "mean_absolute_difference_as_percent_of_the_mean_size": 0.0, "mean_absolute_difference_in_changes_between_members_as_percent_of_their_mean_size": 0.0}, "PBEsol against r²SCAN": {"on_each_member's_sign": {"agree": 2, "disagree": 0}, "on_each_pair's_order": {"agree": 1, "disagree": 0}, "mean_difference": -0.02, "mean_absolute_difference_as_percent_of_the_mean_size": 10.8, "mean_absolute_difference_in_changes_between_members_as_percent_of_their_mean_size": 0.0}}}, {"quantity": "shift from the substrate's own line, of a surface atom that the species has changed, in eV", "methods_and_checks": ["Plane-wave PAW DFT in VASP 6.6.1, as the difference of total energies with and without a core hole, corrected on a surface for the hole's periodic images. Each functional takes the same structure, which r²SCAN+rVV10 in our DFT code relaxed, mostly from a learned potential's proposal. Each element's binding energies are tied to one measured line, so the functionals' agreement on their size shows little, and it's their changes between members that test them. The runs have a frozen core, and on our test molecules r²SCAN's 2p shifts of Al, Si, P and S were on average 6 to 7% larger than all-electron PySCF's, by up to 0.6 eV, and some metals' were off by as large a share or more. A small shift whose initial- and final-state parts nearly cancel can be off by a larger one. A member with unlike atoms of an element gives the sort that its note names. Unless the quantity names an element, that atom can be of another element from one member to the next, as the one that binds comes first. Outside metals each face has its own zero, its vacuum level, so a change of binding energy between faces includes that of their potentials, and spectra wouldn't show it as it stands. Members can differ in their site and coverage, and their own records have the known errors."], "members": [{"member": "amorphous SiO₂ with 4.1 Si–CH₃ per nm²", "note": "2p3/2 of surface Si bonded to 2 O and C, and to O of the species; its sort is unchecked against measurements", "r²SCAN": -0.71, "HSE06": -0.68, "PBEsol": -0.63}, {"member": "amorphous SiO₂ with 4.1 OH per nm²", "note": "2p3/2 of surface Si bonded to 3 O, and to O of the species; its sort is unchecked against measurements", "r²SCAN": -0.06, "HSE06": -0.05, "PBEsol": -0.04}], "agreement": {"margin": 0.1, "all methods": {"on_each_member's_sign": {"agree": 1, "disagree": 0, "too_close_to_tell": 1}, "on_each_pair's_order": {"agree": 1, "disagree": 0}}, "HSE06 against r²SCAN": {"on_each_member's_sign": {"agree": 1, "disagree": 0, "too_close_to_tell": 1}, "on_each_pair's_order": {"agree": 1, "disagree": 0}, "mean_difference": 0.02, "mean_absolute_difference_as_percent_of_the_mean_size": 5.2, "mean_absolute_difference_in_changes_between_members_as_percent_of_their_mean_size": 3.1}, "PBEsol against r²SCAN": {"on_each_member's_sign": {"agree": 1, "disagree": 0, "too_close_to_tell": 1}, "on_each_pair's_order": {"agree": 1, "disagree": 0}, "mean_difference": 0.05, "mean_absolute_difference_as_percent_of_the_mean_size": 13.0, "mean_absolute_difference_in_changes_between_members_as_percent_of_their_mean_size": 9.2}}}]}